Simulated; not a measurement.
{"formula": "TaFe2Pd", "space_group": "P4/mmm", "property": "Bader charges", "method": {"name": "r²SCAN, with Bader's analysis of the density", "program": "our DFT code", "known_error": "In our tests on over 100 crystals, our DFT code's and VASP's mean charges of an element differed by 0.01 e in the median, and by about 0.3 e at most, in perchlorates, where our DFT code's match a calculation with all the electrons."}, "notes": ["A Bader charge is not an oxidation state: in a salt it's usually smaller, and in an alloy it also counts how the atoms share the space.", "Our own script averages the atoms' charges, and gives any maximum of the density on a bond between two like atoms of a non-metal or metalloid to those atoms.", "Electrons between the atoms, as in an electride, count as an atom's unless the density has a maximum there.", "The values leave out spin–orbit coupling.", "The remaining notes are on the crystal's structure and ground state.", "r²SCAN puts the magnetic metals Cr, Fe and Co too low in energy beside many of their compounds, so one that has been made can seem unstable, most of all where that element is among its competing phases.", "The magnetic orders were compared without spin–orbit coupling, which is strong on Ta, and can change which is lowest.", "r²SCAN can give a metal moments that are too large, or that the real one lacks, and can choose the wrong order."], "values": {"mean_charges_e": {"Ta": 1.15, "Fe": -0.07, "Pd": -1.0}, "mean_basin_volumes_Å3": {"Ta": 13.6, "Fe": 12.2, "Pd": 16.7}}, "structure": {"cell": {"a": 3.834, "c": 3.716}, "sites": [["Ta", "1a", 0, 0, 0], ["Fe", "2e", 0, 0.5, 0.5], ["Pd", "1c", 0.5, 0.5, 0]], "relaxed_in": "r²SCAN", "starting_structure": "a calculated one from the Alexandria database"}, "ground_state": {"method": "r²SCAN", "program": "our DFT code", "energy_above_hull_meV_per_atom": 176, "magnetic_order": "ferrimagnetic"}, "run_times": {"this_property": ["Our DFT code, r²SCAN single point with Bader charges (4 atoms, 3,744 k-points, spin-polarised): 97 s on 4 vCPUs (Intel Xeon)."]}}